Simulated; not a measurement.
{"formula": "NiAgSn2", "space_group": "P-3m1", "property": "plasma frequency and Fermi velocity", "method": {"name": "r²SCAN", "program": "The DFT code and BoltzTraP2 26.3.1", "known_error": "In our tests on 28 metals, its plasma frequencies missed the measured ones by 13% in the median and were mostly too high, most of all in the magnets Fe and FeSn, at 1.7 and 2.6 times the measured."}, "notes": ["BoltzTraP2 interpolated the bands from 290 irreducible k-points. The sums over the Fermi surface are at 300 K, without spin–orbit coupling. The plasma frequency is Drude's, unscreened. All electrons are taken to have one mean free path λ, which isn't calculated. Correlations that make electrons heavier are left out.", "The remaining notes are on the crystal's structure and ground state.", "r²SCAN puts grey tin, the reference for Sn, about 0.1 eV per atom too far below white tin, the metal (against the real difference in Mehl et al., arXiv:2010.07168). So a metal's formation energy can be about 0.1 eV too high for each Sn atom, as our fit to measured intermetallics also finds, with a wide scatter. That changes its energy above the hull only where elemental Sn is a competing phase."], "structure": {"cell": {"a": 4.106, "c": 5.429}, "sites": [["Ni", "1a", 0, 0, 0], ["Ag", "1b", 0, 0, 0.5], ["Sn", "2d", "1/3", "2/3", 0.1992]], "relaxed_in": "r²SCAN", "starting_structure": "a calculated one, made by putting other elements into a structure from the Materials Project or the Crystallography Open Database and relaxing it with the learned potential PET-OMat"}, "values": {"plasma_frequency_eV": 6.31, "rms_fermi_velocity_1e5_m_per_s": 8.95, "resistivity_times_mean_free_path_1e-16_ohm_m2": 11.4, "lowest_plasma_frequency_eV": 4.62, "highest_plasma_frequency_eV": 7.01, "resistivity_times_mean_free_path_along_best_axis_1e-16_ohm_m2": 9.72, "resistivity_times_mean_free_path_along_worst_axis_1e-16_ohm_m2": 17.4}, "ground_state": {"method": "r²SCAN", "program": "dft", "energy_above_hull_meV_per_atom": 41, "magnetic_order": "none"}, "notes_on_the_results": {"notes": ["The plasma frequency is 7.01 eV in the ab plane and 4.62 along c, with a root mean square of 6.31. On their own k-mesh, these sums have 0.38 states per eV and atom at the Fermi level.", "The resistivity times λ is 9.72 × 10⁻¹⁶ Ω m² in the ab plane and 17.4 along c, with a harmonic mean of 11.4."]}, "run_times": {"this_property": ["r²SCAN single point with band energies, 3 runs (4 atoms, 700 k-points): from 13 s (bands at 101 k-points) to 15 s (bands at 320 k-points) on 4 vCPUs (AMD EPYC), summing to 43 s.", "BoltzTraP2, band interpolation and Boltzmann transport, 2 runs (4 atoms, 4 bands): 7 s (101 irreducible k-points) and 8 s (290 irreducible k-points) on 4 vCPUs (AMD EPYC).", "Together these used 3.9 vCPU-minutes."]}}